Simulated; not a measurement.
{"formula": "YPuTe2", "space_group": "R-3m", "property": "band gap", "method": {"name": "HSE06, without phonons or spin–orbit coupling", "program": "dft", "known_error": "In our tests HSE06 left no gap in two magnets that are measured to have one of about 1 eV or more."}, "notes": ["The calculation keeps the crystal's symmetry, so it could miss a gap that needs orbitals or charges to order, or atoms to pair.", "The remaining notes are on the crystal's structure and ground state.", "A partly filled 5f shell has several states in r²SCAN, and a calculation can end in one that is up to 0.1 eV per atom above the lowest, with another gap and another ranking of the magnetic orders. In our tests, r²SCAN's volumes for metals with moments on plutonium ran from 6% too small to 10% too large.", "The ground state's moments on plutonium are the spins alone, without the orbital moments that spin–orbit coupling brings. The real moments on plutonium, and their order, may be quite different, and in many such metals they vanish.", "DFT can miss strong correlation in the 5f bands of plutonium, so the real states at the Fermi level may be quite different.", "r²SCAN+rVV10 can give a metal moments that are too large, or that the real one lacks, and can choose the wrong order."], "caution": "Some of these results are doubtful; see the notes after them.", "values": {"band_gap_eV": 0.0}, "structure": {"cell": {"a": 4.371, "c": 21.804}, "sites": [["Y", "3a", 0, 0, 0], ["Pu", "3b", 0, 0, 0.5], ["Te", "6c", 0, 0, 0.2526]], "relaxed_in": "r²SCAN+rVV10", "starting_structure": "a calculated one from the Alexandria database"}, "ground_state": {"method": "r²SCAN+rVV10", "program": "dft", "energy_above_hull_meV_per_atom": 0, "band_gap_eV": 0.0, "band_gap_with_spin_orbit_eV": 0.0, "magnetic_order": "ferromagnetic"}, "notes_on_the_results": {"notes": ["Neither spin has a gap at the Fermi level in HSE06.", "HSE06's state is the lower of two that were found with the d or f orbitals filled differently, by 83 meV per atom.", "The remaining notes are on the crystal's structure and ground state.", "Spin–orbit coupling takes the ground state's density of states at the Fermi level from 0.64 to 0.88 per eV per atom. So large a change may come from a sharp peak, and is then unreliable."]}, "run_times": {"this_property": ["HSE06 single point with band energies, 2 runs (4 atoms, 108 k-points, bands at 8 k-points, spin-polarised): 2.6 to 3.1 min each on 16 vCPUs (Intel Xeon).", "PBEsol+U single point, 3 runs (4 atoms, 25 k-points, spin-polarised): 6 to 35 s each on 4 vCPUs (Intel Xeon), summing to 48 s.", "PBEsol+U search for the lowest filling of the orbitals (4 atoms, 25 k-points, spin-polarised, light settings): 5 s on 4 vCPUs (Intel Xeon).", "Together these used 94 vCPU-minutes."]}}